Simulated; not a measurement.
{"series": "Permittivity and gap: perovskite CaTiO₃ with 1 M for Ti and 1 F for O in 8 formula units, in the lowest arrangement found, stress-free", "what_changes": "M", "about": "These values are gathered from the members' own records, and the series may have further members that aren't given here. A pair of members is compared in the methods that have both. The methods disagree on it if two put it in opposite orders, each by more than any stated margin, and it's otherwise too close to tell if one is within that margin. Signs are counted likewise. A percentage is null where the mean size is within the margin. Agreement between methods doesn't show that they're right.", "quantities": [{"quantity": "1000 over the mean static permittivity", "methods_and_checks": ["DFT in VASP at 0 K, in small ordered cells, from structures that the learned potential PET-MAD proposed. Each functional has its own relaxations. A ferroelectric cell's permittivity is that of one frozen domain. So a dopant or strain that makes it more polar can lower it here, and yet raise it at room temperature, by bringing the Curie point nearer. No such permittivity has a check against measurements. Of the checks against measurements that bear on such cells, r²SCAN+rVV10 passed 2 and missed 3, as the members' records say. It missed the check of changes with doping and alloying. A doped cell is one arrangement in one shape of cell, either of which can decide the sign of a change. Undoped CaTiO₃'s permittivity in r²SCAN+rVV10 is about 290 to 590 along its axes, against a measured 170 at room temperature (quoted by Železný and others)."], "members": [{"member": "Al", "note": "By formal charges, its ions' shifts give a polarisation in µC/cm² of 5.4 in r²SCAN+rVV10, 7 in PBEsol and 4 in the LDA. Its own record lists a doubt.", "r²SCAN+rVV10": 6.4, "PBEsol": 6.4, "LDA": 9.4}, {"member": "Ga", "note": "By formal charges, its ions' shifts give a polarisation in µC/cm² of 5.7 in r²SCAN+rVV10, 8 in PBEsol and 3 in the LDA. Its own record lists a doubt.", "r²SCAN+rVV10": 5.7, "PBEsol": 7.0, "LDA": 7.4}, {"member": "In", "note": "By formal charges, its ions' shifts give a polarisation in µC/cm² of 6.7 in r²SCAN+rVV10, 8.5 in PBEsol and 3.9 in the LDA. Its own record lists a doubt.", "r²SCAN+rVV10": 8.7, "PBEsol": 9.1, "LDA": 7.2}, {"member": "Sc", "note": "By formal charges, its ions' shifts give a polarisation in µC/cm² of 3.8 in r²SCAN+rVV10, 5.5 in PBEsol and 1.1 in the LDA. Its own record lists a doubt.", "r²SCAN+rVV10": 6.1, "PBEsol": 6.4, "LDA": 5.8}, {"member": "Y", "note": "By formal charges, its ions' shifts give a polarisation in µC/cm² of 9.4 in r²SCAN+rVV10, 9.6 in PBEsol and 7.5 in the LDA. Its own record lists a doubt.", "r²SCAN+rVV10": 13.5, "PBEsol": 12.4, "LDA": 14.2}], "agreement": {"margin": 0.4, "all methods": {"on_each_member's_sign": {"agree": 5, "disagree": 0}, "on_each_pair's_order": {"agree": 5, "disagree": 2, "too_close_to_tell": 3}}, "PBEsol against r²SCAN+rVV10": {"on_each_member's_sign": {"agree": 5, "disagree": 0}, "on_each_pair's_order": {"agree": 7, "disagree": 1, "too_close_to_tell": 2}, "mean_difference": 0.18, "mean_absolute_difference_as_percent_of_the_mean_size": 7.7, "mean_absolute_difference_in_changes_between_members_as_percent_of_their_mean_size": 28.6}, "LDA against r²SCAN+rVV10": {"on_each_member's_sign": {"agree": 5, "disagree": 0}, "on_each_pair's_order": {"agree": 6, "disagree": 1, "too_close_to_tell": 3}, "mean_difference": 0.72, "mean_absolute_difference_as_percent_of_the_mean_size": 17.8, "mean_absolute_difference_in_changes_between_members_as_percent_of_their_mean_size": 60.4}}}, {"quantity": "the permittivity between fields of ±1 MV/cm along the most polarisable axis", "methods_and_checks": ["DFT in VASP at 0 K, in small ordered cells, from structures that the learned potential PET-MAD proposed. Each functional has its own relaxations. Of the checks against measurements that bear on such cells, r²SCAN+rVV10 passed none and missed 1, as the members' records say. A doped cell is one arrangement in one shape of cell, either of which can decide the sign of a change."], "members": [{"member": "Al", "note": "The field switches it in PBEsol. Its own record lists a doubt.", "r²SCAN+rVV10": 139.0, "PBEsol": 157.0, "LDA": 109.0}, {"member": "Ga", "note": "Its own record lists a doubt.", "r²SCAN+rVV10": 126.0, "PBEsol": 135.0, "LDA": 99.8}, {"member": "In", "note": "The field switches it in r²SCAN+rVV10 and PBEsol. Its own record lists a doubt.", "r²SCAN+rVV10": 163.0, "PBEsol": 172.0, "LDA": 135.0}, {"member": "Sc", "note": "The field switches it in r²SCAN+rVV10 and PBEsol. Its own record lists a doubt.", "r²SCAN+rVV10": 159.0, "PBEsol": 168.0, "LDA": 131.0}, {"member": "Y", "note": "The field switches it in PBEsol. Its own record lists a doubt.", "r²SCAN+rVV10": 106.0, "PBEsol": 156.0, "LDA": 126.0}], "agreement": {"margin": 4.0, "all methods": {"on_each_member's_sign": {"agree": 5, "disagree": 0}, "on_each_pair's_order": {"agree": 7, "disagree": 2, "too_close_to_tell": 1}}, "PBEsol against r²SCAN+rVV10": {"on_each_member's_sign": {"agree": 5, "disagree": 0}, "on_each_pair's_order": {"agree": 7, "disagree": 1, "too_close_to_tell": 2}, "mean_difference": 19.0, "mean_absolute_difference_as_percent_of_the_mean_size": 13.7, "mean_absolute_difference_in_changes_between_members_as_percent_of_their_mean_size": 61.9}, "LDA against r²SCAN+rVV10": {"on_each_member's_sign": {"agree": 5, "disagree": 0}, "on_each_pair's_order": {"agree": 7, "disagree": 2, "too_close_to_tell": 1}, "mean_difference": -18.4, "mean_absolute_difference_as_percent_of_the_mean_size": 19.1, "mean_absolute_difference_in_changes_between_members_as_percent_of_their_mean_size": 69.3}}}, {"quantity": "the gap, in eV", "methods_and_checks": ["DFT in VASP at 0 K, in small ordered cells, from structures that the learned potential PET-MAD proposed. Each functional has its own relaxations, but for the hybrids and any G₀W₀, which are on the r²SCAN+rVV10 structures. Of the checks against measurements that bear on such cells, HSE06 passed 1 and missed none, as the members' records say. A doped cell is one arrangement in one shape of cell, either of which can decide the sign of a change."], "members": [{"member": "Al", "note": "Its own record lists a doubt.", "r²SCAN+rVV10": 2.68, "PBEsol": 2.35, "LDA": 2.36, "HSE06": 3.85, "dielectric-dependent hybrid": 3.9}, {"member": "Ga", "note": "Its own record lists a doubt.", "r²SCAN+rVV10": 2.82, "PBEsol": 2.49, "LDA": 2.46, "HSE06": 4.0, "dielectric-dependent hybrid": 4.03}, {"member": "In", "note": "Its own record lists a doubt.", "r²SCAN+rVV10": 2.71, "PBEsol": 2.37, "LDA": 2.22, "HSE06": 3.85, "dielectric-dependent hybrid": 3.93}, {"member": "Sc", "note": "Its own record lists a doubt.", "r²SCAN+rVV10": 2.84, "PBEsol": 2.46, "LDA": 2.36, "HSE06": 4.01, "dielectric-dependent hybrid": 4.04}, {"member": "Y", "note": "Its own record lists a doubt.", "r²SCAN+rVV10": 2.93, "PBEsol": 2.56, "LDA": 2.47, "HSE06": 4.11, "dielectric-dependent hybrid": 4.23}], "agreement": {"margin": 0.02, "all methods": {"on_each_member's_sign": {"agree": 5, "disagree": 0}, "on_each_pair's_order": {"agree": 6, "disagree": 1, "too_close_to_tell": 3}}, "PBEsol against r²SCAN+rVV10": {"on_each_member's_sign": {"agree": 5, "disagree": 0}, "on_each_pair's_order": {"agree": 8, "disagree": 0, "too_close_to_tell": 2}, "mean_difference": -0.35, "mean_absolute_difference_as_percent_of_the_mean_size": 12.5, "mean_absolute_difference_in_changes_between_members_as_percent_of_their_mean_size": 22.2}, "LDA against r²SCAN+rVV10": {"on_each_member's_sign": {"agree": 5, "disagree": 0}, "on_each_pair's_order": {"agree": 6, "disagree": 1, "too_close_to_tell": 3}, "mean_difference": -0.422, "mean_absolute_difference_as_percent_of_the_mean_size": 15.1, "mean_absolute_difference_in_changes_between_members_as_percent_of_their_mean_size": 73.0}, "HSE06 against r²SCAN+rVV10": {"on_each_member's_sign": {"agree": 5, "disagree": 0}, "on_each_pair's_order": {"agree": 8, "disagree": 0, "too_close_to_tell": 2}, "mean_difference": 1.17, "mean_absolute_difference_as_percent_of_the_mean_size": 41.8, "mean_absolute_difference_in_changes_between_members_as_percent_of_their_mean_size": 14.3}, "dielectric-dependent hybrid against r²SCAN+rVV10": {"on_each_member's_sign": {"agree": 5, "disagree": 0}, "on_each_pair's_order": {"agree": 9, "disagree": 0, "too_close_to_tell": 1}, "mean_difference": 1.23, "mean_absolute_difference_as_percent_of_the_mean_size": 44.0, "mean_absolute_difference_in_changes_between_members_as_percent_of_their_mean_size": 33.3}}}]}